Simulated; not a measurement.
{"formula": "Ca4Al2Si2O11", "space_group": "C2", "property": "point defect", "of": {"defect": "Ca vacancy", "site": ["Ca", "2a", 0, 0, 0]}, "method": {"name": "DD-RSH-CAM supercell at one k-point, with the atoms held where r²SCAN left them after a search in PBEsol, and corrected for its size", "program": "VASP 6.6.1, with our DFT code for the band gap and the permittivities, and pydefect 0.10.1 for the correction"}, "notes": ["VASP then ran DD-RSH-CAM on four of the defect's structures and on the perfect cell, with the atoms held. Those are the states that were stable in r²SCAN or might become so, and the hybrid hasn't tested any other charge. The valence-band top is the perfect cell's highest level, moved by r²SCAN's step from its k-point to the true top, and the gap of 8.4 eV is DD-RSH-CAM's by our DFT code. DD-RSH-CAM's share of exact exchange falls from 100% at short range to 31% at long range, which is the inverse of the crystal's electronic permittivity, and is half way between at 0.3 Å.", "At a charge of 0 or above, the vacancy's holes can bond the anions around it in many ways. So further starting structures brought those anions together, or moved one towards the empty site. The most promising new structures, if any, were also relaxed in r²SCAN, and count where it finds them clearly lower. A still lower one isn't ruled out.", "Only the nearest neighbours are listed, so longer bonds may be left out.", "In our tests on nine oxides of Zn, Cd or main-group metals, DD-RSH-CAM's gap was always wider than the measured one, by 0.7 eV on average. So this gap may be too wide, and levels may lie nearer one edge or both than is given.", "The remaining notes are on the crystal's structure and ground state.", "The gap in r²SCAN is typically 20 to 30% too narrow, by our tests."], "caution": "Some of these results are doubtful; see the notes after them.", "structure": {"cell": {"a": 9.146, "b": 5.206, "c": 9.125, "beta": 109.52}, "sites": [["Ca", "2a", 0, 0, 0], ["Ca", "2b", 0, 0.5685, 0.5], ["Ca", "4c", 0.2382, 0.5061, 0.2215], ["Al", "4c", 0.1277, 0.507, 0.8793], ["Si", "4c", 0.1095, 0.0157, 0.3389], ["O", "2a", 0, 0.5334, 0], ["O", "4c", 0.0163, 0.7931, 0.7535], ["O", "4c", 0.0203, 0.2893, 0.2812], ["O", "4c", 0.1662, 0.9541, 0.5193], ["O", "4c", 0.2249, 0.2251, 0.9906], ["O", "4c", 0.2483, 0.9957, 0.2622]], "relaxed_in": "r²SCAN", "starting_structure": "a calculated one from the Materials Cloud three-dimensional crystals database, as copied in the data set Massive Atomic Diversity"}, "values": {"host_band_gap_eV": 8.38, "stable_charges": [0, -1, -2], "transition_levels": [{"charges": "0/-1", "above_valence_band_eV": 1.63, "below_conduction_band_eV": 6.75}, {"charges": "-1/-2", "above_valence_band_eV": 2.57, "below_conduction_band_eV": 5.82}]}, "ground_state": {"method": "r²SCAN", "program": "our DFT code", "energy_above_hull_meV_per_atom": 34, "magnetic_order": "none"}, "notes_on_the_results": {"notes": ["Charges from +2 to −2 were calculated, in a supercell of 76 atoms whose images lie 10.4 Å apart. There, at one mean-value k-point, away from Γ, VASP relaxed 52 defect structures with PBEsol, and then, with r²SCAN, the best at each charge that the defect held. A relaxation stops, often at its first step in the second functional, once it is predicted to gain under 4 meV more in the first or 8 meV in the second, and that gain is counted. One that runs out of steps may have up to 50 meV left. The size correction (after Kumagai and Oba) uses a static permittivity of 11.6 to 19.1 by axis. Of three sites it is on the one that is lowest at a charge of −2, by 0.72 and 0.85 eV in PBEsol. Its other charges were started only there, and on another site its levels may differ.", "As the Fermi level rises through the gap, the defect's charge goes from 0 to −1, then −2. (0/−1) lies 1.63 eV above the valence-band top and 6.75 eV below the conduction-band bottom. (−1/−2) lies 2.57 eV above the valence-band top and 5.82 eV below the conduction-band bottom. No positive state was found to be stable in the gap.", "Counting from the valence-band top, the study from r²SCAN's energies, in HSE06's gap of 6.6 eV, has (0/−1) not settled; (−1/−2) at 1.80 eV. That puts (−1/−2) 4.77 eV below HSE06's conduction-band bottom. That study's energy at a charge of −1 isn't plain r²SCAN's, whose self-interaction tends to spread a carrier. The trapped hole's energy is taken from its orbital, as calculated in the same structure without that carrier.", "At a charge of −2, its 10 nearest O (at first 2.39 to 2.87 Å away) move about 0.1 Å outwards, and its 2 nearest Si (at first 2.92 Å away) move about 0.1 Å inwards. At a charge of −1, with one unpaired electron and 78% of the atoms' spin on one O, its 10 nearest O (at first 2.39 to 2.87 Å away) move by up to 0.2 Å outwards, and its 2 nearest Si (at first 2.92 Å away) move about 0.1 Å inwards. At a charge of 0, one O atom nearby moves 1.1 Å, and then has 1 O at 1.53 Å and 1 Al at 1.87 Å.", "At a charge of 0, DD-RSH-CAM leaves a force of 1.5 eV/Å, net of any in the perfect cell, on an atom, so that state might gain up to some tenths of an eV by relaxing. With self-interaction taken out, the study in r²SCAN traps a hole 1.80 eV from the valence-band top, at a charge of −1. Methods can differ by half an eV or more on such a carrier, even on one structure."], "on_the_method": {"known_error": "This sort of defect wasn't checked systematically, but donors' levels deeper than 0.1 eV were 0.4 eV from measured ones on average, and anion vacancies' 0.2 eV."}}, "run_times": {"this_property": ["Our DFT code, r²SCAN DFPT permittivity and Born charges with their ground state (19 atoms, 64 k-points, further k-points of its own for the field's response): 18 s on 16 vCPUs (AMD EPYC).", "Our DFT code, RPA@r²SCAN dielectric matrix at one q-point with its ground state (19 atoms, 3 k-points, 854 empty bands, 150 eV screening cutoff): 18 s on 16 vCPUs (AMD EPYC).", "Our DFT code, DD-RSH-CAM single point (19 atoms, 24 k-points): 47 s on 16 vCPUs (AMD EPYC).", "Our DFT code, DD-RSH-CAM's screened stand-in single point with band energies (19 atoms, 24 k-points, bands at 1 k-point): 66 s on 16 vCPUs (AMD EPYC).", "Our DFT code, r²SCAN single point (19 atoms, 64 k-points): 16 s on 4 vCPUs (AMD EPYC).", "Our DFT code, HSE06 single point with band energies (19 atoms, 24 k-points, bands at 1 k-point): 52 s on 16 vCPUs (AMD EPYC).", "Our DFT code, r²SCAN single point with band energies (19 atoms, 98 k-points, bands at 4 k-points): 20 s on 4 vCPUs (AMD EPYC).", "Our DFT code, r²SCAN DFPT Γ-point phonons, permittivity and Born charges with their ground state (19 atoms, 64 k-points, further k-points of its own for the field's response): 36 s on 16 vCPUs (AMD EPYC).", "pydefect, finite-size charge corrections, 52 runs: 1 to 4 s each on 4 vCPUs, summing to 2.4 min.", "Its runs, timed or not, include those on the perfect crystal, and the semilocal search for the defect's structures."]}}